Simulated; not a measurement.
{"material": "amorphous SiO₂/largely crystalline HfO₂ with an oxide layer of 75% Sc and 25% Ge", "family": "dipole layers between amorphous silica and largely crystalline hafnia", "design": {"dopant": "Ge", "codopant": "Sc", "share": 75}, "added_cations_1e14_per_cm2": {"Ge": 1.81, "Sc": 5.44}, "method": "Learned potentials made this structure. NEP89 quenched the two films, and PET-MAD relaxed them, and then, with every mass set to 25 u, melted the middle of the stack at 5000 K, held it at 3200 K for 4.5 ps, cooled it to 1400 K in 9 ps and then to 100 K, and relaxed it. r²SCAN at 500 eV (PAW, Γ point, dipole correction) then relaxed it for up to 12 steps, towards 0.12 eV/Å. Atoms tagged 0 stayed where the potentials put them, and those tagged 2 moved as one body. The undoped stacks' and crystalline oxides' values were calculated beforehand in the DFT code, with the same PAW files. A threshold shift is the vacuum step of a blank, which is the same stack with a layer of HfO₂, less this stack's.", "check_against_measurements": "This method missed its check: for six elements, differences between mean shifts were 0.32 V off, where 0.25 was allowed and predicting no change gives 0.44. That supports a large change's direction, and not its size. The other quantities are unchecked. No measured shift was compared for Ge. Measured with Sc alone, in other stacks: −0.05 V for a whole film of its oxide, with fixed charge taken out (Adachi et al., ECS Transactions 11(4), 157, 2007).", "limits": "There is no silicon channel, gate metal or fixed charge, and the layer was put at the interface by hand. The potentials have no explicit long-range electrostatics. PET-MAD's energies favour large dipoles more than r²SCAN's do, so it probably exaggerates differences between layers. The slab's free faces can set its gap. The melt's height is fixed by an assumed volume for each oxide, which the added thickness mostly repeats.", "note": "This is one small glass. Its step scatters from glass to glass by 0.6 to 1.2 V, depending on the layer, so only the mean of many is a prediction. A state's shares are as the DFT code divides it among the atoms, and another division would give other shares.", "zero_of_the_shifts": "The blank only adds HfO₂ to HfO₂, which should shift nothing, yet its vacuum step lies 0.26 ± 0.05 V from that of the stack with no layer, for an unknown cause. So the zero of these shifts is unsure by about that much, and those from the blank were mostly more negative than the measured ones. This layer's mean shift is negative from the blank and positive from the stack with no layer, so the calculation doesn't show which way it moves a threshold.", "threshold_shift_of_all_cells_V": {"mean": -0.05, "standard_error": 0.074, "cells": 128, "mean_from_the_stack_with_no_layer": 0.215}, "r2SCAN": {"vacuum_step_hafnia_less_silica_eV": -0.907, "slab_gap_eV": 3.962, "highest_filled_state_shares": {"Si": 0.0, "O": 0.95, "Hf": 0.05, "Sc": 0.0, "Ge": 0.0}, "lowest_empty_state_shares": {"Si": 0.0, "O": 0.4, "Hf": 0.39, "Sc": 0.21, "Ge": 0.0}, "threshold_shift_V": -0.334, "largest_force_left_eV_per_angstrom": 0.094, "dopants": {"Ge": {"effective_coordination_number": 4.45, "oxygen_bond_angstrom": 1.795, "share_of_its_oxygens_on_Si": 0.67, "share_of_its_oxygens_on_Hf": 0.33}, "Sc": {"effective_coordination_number": 4.92, "oxygen_bond_angstrom": 2.088, "share_of_its_oxygens_on_Si": 0.38, "share_of_its_oxygens_on_Hf": 0.77}}, "Si_O_Si_bridges": 40, "oxygens_on_one_Si": 16, "O_O_bonds": 0}, "structure_from_the_learned_potentials": {"cell_angstrom": [10.5, 10.5, 29.0], "elements": "Si Si O O O O Si Si O Si Si Si O O Si O O O O O Si Si Si O Si Si O O Si Si O Si O O O O O Si Si O O O O O O O O O O O Si O Si O O O Si O O O Si O O O O O O O O Si Si O O O O O Hf Hf Hf O O O Hf O O O O O Hf O Hf O Hf O O O O Hf O O Hf O Hf Hf Hf O O Hf Hf O Hf O O O O O Hf O O O O O Hf Hf Hf O Hf O Hf O O O O O O Hf O O O O O Hf O Hf Sc O Sc Ge O Sc Ge O O Sc O O O O O O Sc O O O Sc", "tags": "111011101000100000101010100111110001000011100110010010100101111001100101112111111212122221212121122212221112112222121112212121122211112222221121111111111111111111111", "positions_angstrom": [[3.738, 0.745, 12.354], [8.13, 1.039, 9.352], [1.817, 5.68, 9.677], [2.651, 1.291, 7.362], [9.062, 9.667, 12.783], [6.952, 8.325, 13.23], [4.643, 6.67, 11.164], [8.625, 1.405, 6.253], [8.618, 6.587, 12.299], [2.862, 2.906, 7.293], [1.826, 6.92, 8.646], [10.411, 3.842, 6.203], [5.578, 5.301, 14.467], [6.499, 3.457, 7.526], [7.624, 4.631, 7.57], [4.256, 3.054, 6.371], [7.015, 5.874, 6.746], [8.949, 10.359, 5.83], [5.443, 9.095, 15.696], [7.37, 8.236, 5.705], [8.969, 0.653, 12.191], [3.783, 0.12, 7.4], [2.995, 4.62, 9.955], [3.461, 9.398, 6.369], [7.419, 7.501, 11.849], [7.291, 8.768, 8.911], [8.755, 1.414, 7.896], [9.232, 3.758, 14.385], [10.436, 2.666, 14.077], [7.831, 3.873, 10.405], [9.259, 3.942, 11.11], [4.094, 5.727, 13.952], [2.096, 7.242, 5.5], [6.136, 8.044, 8.021], [7.091, 1.838, 5.767], [3.308, 4.307, 13.879], [9.135, 4.276, 7.116], [0.604, 6.722, 5.987], [6.324, 7.329, 6.557], [3.176, 3.6, 8.751], [2.709, 1.83, 13.011], [10.06, 1.469, 13.089], [7.417, 2.392, 9.845], [7.843, 4.937, 9.134], [9.776, 2.42, 5.621], [7.618, 8.233, 10.4], [1.807, 8.314, 9.565], [1.421, 3.504, 6.786], [3.222, 7.095, 7.822], [3.846, 6.503, 12.579], [3.409, 7.758, 6.344], [8.639, 8.682, 7.952], [0.848, 7.369, 14.062], [4.869, 7.239, 5.836], [4.236, 8.108, 10.597], [10.0, 7.893, 5.722], [8.78, 8.806, 6.303], [2.957, 10.245, 11.325], [7.026, 10.352, 9.159], [6.672, 3.932, 11.627], [2.454, 3.407, 12.817], [5.833, 2.534, 14.123], [2.703, 3.816, 11.306], [5.224, 0.85, 7.175], [3.758, 9.966, 8.861], [9.927, 8.118, 14.586], [4.348, 5.469, 10.141], [0.204, 5.249, 5.366], [0.657, 6.54, 7.604], [3.121, 9.166, 10.094], [5.748, 2.313, 6.654], [9.185, 0.661, 10.567], [4.38, 1.873, 16.086], [6.415, 2.101, 19.875], [7.842, 2.432, 23.628], [7.821, 10.32, 15.441], [9.451, 3.66, 16.509], [7.454, 5.916, 18.427], [4.923, 7.76, 19.483], [3.646, 1.877, 18.758], [6.082, 5.251, 17.007], [2.592, 5.937, 23.622], [10.199, 7.479, 19.576], [10.283, 2.435, 23.571], [0.579, 4.482, 17.628], [7.844, 5.931, 23.623], [2.585, 9.436, 23.626], [10.237, 7.688, 21.614], [8.988, 7.684, 23.201], [0.958, 5.9, 19.939], [6.401, 9.432, 22.101], [1.403, 0.544, 17.985], [8.989, 0.681, 23.203], [8.246, 3.965, 18.619], [7.514, 4.179, 21.811], [8.671, 7.824, 18.197], [8.582, 0.059, 18.567], [3.735, 0.683, 23.201], [4.987, 0.682, 21.616], [7.516, 0.68, 21.815], [3.573, 8.927, 14.79], [4.988, 7.681, 21.614], [3.735, 7.685, 23.198], [3.738, 4.184, 23.203], [10.468, 0.775, 19.28], [6.171, 9.369, 19.91], [6.134, 6.134, 19.919], [1.152, 5.937, 22.095], [7.353, 9.314, 17.375], [8.957, 5.92, 19.841], [6.402, 5.931, 22.1], [7.515, 7.683, 21.813], [4.987, 4.182, 21.618], [10.239, 0.683, 21.615], [3.332, 7.212, 18.255], [10.284, 5.936, 23.568], [5.357, 3.707, 15.87], [2.729, 9.568, 16.358], [9.64, 2.194, 17.98], [2.265, 7.687, 21.807], [2.267, 0.686, 21.81], [3.666, 9.511, 19.438], [6.401, 2.429, 22.101], [7.584, 1.943, 18.282], [1.149, 9.437, 22.096], [0.902, 3.632, 13.169], [4.949, 0.666, 19.499], [10.279, 9.437, 23.57], [1.152, 2.435, 22.098], [2.59, 2.436, 23.627], [8.786, 5.54, 16.633], [0.719, 9.35, 19.862], [7.188, 2.765, 16.478], [4.91, 1.599, 11.622], [5.026, 9.432, 23.569], [8.989, 4.18, 23.198], [5.032, 2.432, 23.575], [5.034, 5.936, 23.574], [7.837, 9.432, 23.634], [2.266, 4.185, 21.811], [6.148, 7.685, 17.807], [10.205, 4.251, 19.498], [10.238, 4.181, 21.613], [2.174, 9.111, 18.176], [2.228, 5.828, 17.118], [0.754, 7.633, 17.814], [9.766, 7.192, 16.407], [6.252, 2.434, 12.419], [0.715, 2.51, 20.005], [5.807, 0.669, 15.291], [8.293, 8.979, 14.253], [3.824, 6.851, 15.146], [6.164, 6.553, 11.537], [5.948, 6.979, 15.824], [6.142, 0.478, 17.656], [0.503, 2.461, 15.574], [3.428, 4.228, 16.727], [7.814, 7.889, 15.764], [7.496, 1.221, 12.545], [1.935, 8.509, 13.785], [9.737, 5.082, 12.626], [0.738, 6.327, 12.887], [4.349, 10.453, 13.664], [1.082, 6.522, 15.5], [2.707, 2.24, 17.135]]}, "structure_after_r2SCAN": {"cell_angstrom": [10.5, 10.5, 29.0], "elements": "Si Si O O O O Si Si O Si Si Si O O Si O O O O O Si Si Si O Si Si O O Si Si O Si O O O O O Si Si O O O O O O O O O O O Si O Si O O O Si O O O Si O O O O O O O O Si Si O O O O O Hf Hf Hf O O O Hf O O O O O Hf O Hf O Hf O O O O Hf O O Hf O Hf Hf Hf O O Hf Hf O Hf O O O O O Hf O O O O O Hf Hf Hf O Hf O Hf O O O O O O Hf O O O O O Hf O Hf Sc O Sc Ge O Sc Ge O O Sc O O O O O O Sc O O O Sc", "tags": "111011101000100000101010100111110001000011100110010010100101111001100101112111111212122221212121122212221112112222121112212121122211112222221121111111111111111111111", "positions_angstrom": [[3.777, 0.674, 12.274], [8.134, 1.02, 9.329], [1.803, 5.676, 9.672], [2.651, 1.291, 7.362], [9.075, 9.533, 12.648], [6.962, 8.208, 13.131], [4.664, 6.643, 11.067], [8.625, 1.405, 6.253], [8.619, 6.459, 12.207], [2.862, 2.906, 7.293], [1.826, 6.92, 8.646], [10.411, 3.842, 6.203], [5.603, 5.149, 14.281], [6.499, 3.457, 7.526], [7.624, 4.631, 7.57], [4.256, 3.054, 6.371], [7.015, 5.874, 6.746], [8.949, 10.359, 5.83], [5.495, 8.908, 15.529], [7.37, 8.236, 5.705], [8.998, 0.523, 12.075], [3.783, 0.12, 7.4], [2.987, 4.624, 9.934], [3.461, 9.398, 6.369], [7.44, 7.404, 11.762], [7.291, 8.768, 8.911], [8.755, 1.414, 7.896], [9.185, 3.566, 14.188], [10.424, 2.508, 13.936], [7.847, 3.834, 10.365], [9.309, 3.833, 10.999], [4.122, 5.61, 13.82], [2.096, 7.242, 5.5], [6.136, 8.044, 8.021], [7.091, 1.838, 5.767], [3.307, 4.211, 13.818], [9.135, 4.276, 7.116], [0.604, 6.722, 5.987], [6.324, 7.329, 6.557], [3.176, 3.6, 8.751], [2.764, 1.758, 12.953], [10.127, 1.32, 12.921], [7.399, 2.358, 9.823], [7.843, 4.937, 9.134], [9.776, 2.42, 5.621], [7.66, 8.209, 10.367], [1.794, 8.309, 9.55], [1.421, 3.504, 6.786], [3.222, 7.095, 7.822], [3.869, 6.412, 12.468], [3.409, 7.758, 6.344], [8.639, 8.682, 7.952], [0.872, 7.222, 13.88], [4.869, 7.239, 5.836], [4.246, 8.102, 10.568], [10.0, 7.893, 5.722], [8.78, 8.806, 6.303], [2.916, 10.211, 11.287], [7.026, 10.352, 9.159], [6.724, 3.875, 11.611], [2.463, 3.319, 12.752], [5.807, 2.386, 13.973], [2.731, 3.793, 11.27], [5.224, 0.85, 7.175], [3.758, 9.966, 8.861], [9.957, 7.967, 14.427], [4.345, 5.466, 10.033], [0.204, 5.249, 5.366], [0.657, 6.54, 7.604], [3.113, 9.145, 10.069], [5.748, 2.313, 6.654], [9.235, 0.597, 10.464], [4.382, 1.66, 15.93], [6.365, 1.844, 19.67], [7.788, 2.147, 23.389], [7.862, 10.156, 15.312], [9.307, 3.446, 16.312], [7.41, 5.682, 18.224], [4.876, 7.486, 19.255], [3.588, 1.582, 18.567], [6.017, 5.028, 16.814], [2.538, 5.652, 23.383], [10.188, 7.191, 19.35], [10.229, 2.15, 23.332], [0.432, 4.338, 17.39], [7.79, 5.646, 23.384], [2.531, 9.151, 23.387], [10.183, 7.403, 21.375], [8.934, 7.399, 22.962], [0.928, 5.605, 19.703], [6.347, 9.147, 21.862], [1.329, 0.275, 17.749], [8.935, 0.396, 22.964], [8.155, 3.735, 18.375], [7.46, 3.894, 21.572], [8.656, 7.588, 18.012], [8.564, -0.15, 18.354], [3.681, 0.398, 22.962], [4.933, 0.397, 21.377], [7.462, 0.395, 21.576], [3.627, 8.777, 14.637], [4.934, 7.396, 21.375], [3.681, 7.4, 22.959], [3.684, 3.899, 22.964], [10.436, 0.522, 19.07], [6.152, 9.088, 19.655], [6.077, 5.862, 19.693], [1.098, 5.652, 21.856], [7.331, 9.083, 17.224], [8.929, 5.643, 19.61], [6.348, 5.646, 21.861], [7.461, 7.398, 21.574], [4.933, 3.897, 21.379], [10.185, 0.398, 21.376], [3.291, 6.961, 18.036], [10.23, 5.651, 23.329], [5.276, 3.525, 15.69], [2.812, 9.427, 16.205], [9.61, 2.029, 17.862], [2.211, 7.402, 21.568], [2.213, 0.401, 21.571], [3.633, 9.242, 19.23], [6.347, 2.144, 21.862], [7.541, 1.71, 18.102], [1.095, 9.152, 21.857], [0.909, 3.518, 13.102], [4.909, 0.39, 19.274], [10.225, 9.152, 23.332], [1.098, 2.15, 21.859], [2.536, 2.151, 23.388], [8.664, 5.329, 16.376], [0.694, 9.077, 19.637], [7.142, 2.515, 16.279], [4.94, 1.502, 11.496], [4.972, 9.147, 23.33], [8.935, 3.895, 22.96], [4.978, 2.147, 23.336], [4.98, 5.651, 23.335], [7.783, 9.147, 23.395], [2.212, 3.9, 21.572], [6.126, 7.437, 17.6], [10.149, 3.955, 19.259], [10.184, 3.896, 21.374], [2.146, 8.866, 17.962], [2.143, 5.576, 16.953], [0.744, 7.382, 17.584], [9.736, 6.942, 16.201], [6.292, 2.323, 12.295], [0.725, 2.244, 19.773], [5.864, 0.514, 15.156], [8.328, 8.843, 14.125], [3.863, 6.711, 15.02], [6.188, 6.483, 11.385], [5.983, 6.789, 15.627], [6.112, 0.256, 17.462], [0.422, 2.261, 15.443], [3.337, 3.97, 16.572], [7.844, 7.717, 15.603], [7.532, 1.105, 12.448], [1.976, 8.358, 13.66], [9.764, 4.964, 12.515], [0.769, 6.22, 12.664], [4.399, 10.332, 13.535], [1.066, 6.301, 15.272], [2.678, 1.956, 16.938]]}, "run_times": ["melt and quench of 2 cells with the learned potential PET-MAD, 64 runs (165 atoms): 1,991 to 5,880 s each on 4 vCPUs (AMD EPYC, Intel Xeon).", "r²SCAN relaxation, 128 runs (165 atoms): 129 to 1,307 s each on 16 vCPUs (AMD EPYC, Intel Xeon).", "HSE06 single point, 4 runs (165 atoms): 437 to 1,139 s each on 16 vCPUs (AMD EPYC, Intel Xeon)."]}